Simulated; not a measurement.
{"formula": "Li3BaCrN3", "space_group": "R-3", "property": "band gap", "method": {"name": "HSE06, without phonons or spin–orbit coupling", "program": "dft", "known_error": "In our tests on 44 magnetic insulators of 3d metals, HSE06 missed the measured gap, mostly an edge of absorption, by 0.7 eV on average, and was usually too wide."}, "notes": ["Whether the gap is direct is judged in the zone of the magnetic cell, which is twice as large as the crystal's primitive cell and folds its bands.", "HSE06 can open a false gap in a magnetic chalcogenide, pnictide or intermetallic compound of V, Cr, Fe, Co or Ni that is really a metal, or make a real gap far too wide: in one of our tests three times the measured one.", "The remaining notes are on the crystal's structure and ground state.", "r²SCAN can choose the wrong magnetic order, or give one to a crystal that really has none.", "r²SCAN puts the magnetic metals Cr, Fe and Co too low in energy beside many of their compounds, so this crystal's energy above the hull may be too high."], "caution": "Some of these results are doubtful; see the notes after them.", "values": {"band_gap_eV": 1.56, "gap_type": "indirect, but nearly direct", "least_direct_gap_eV": 1.58, "sizes_of_the_largest_moments_within_atomic_spheres_μB": {"Cr": 0.68}}, "structure": {"cell": {"a": 5.906, "c": 19.764}, "sites": [["Li", "18f", 0.0257, 0.3905, 0.3679], ["Ba", "6c", 0, 0, 0.162], ["Cr", "6c", 0, 0, 0.4324], ["N", "18f", 0.0068, 0.2861, 0.5951]], "relaxed_in": "r²SCAN", "starting_structure": "a guess, made by putting other elements into a structure that a learned potential had relaxed, and scaling its cell"}, "ground_state": {"method": "r²SCAN", "program": "dft", "energy_above_hull_meV_per_atom": 54, "band_gap_eV": 0.3, "magnetic_order": "antiferromagnetic"}, "notes_on_the_results": {"notes": ["HSE06's state is the lower of two that were found with the d or f orbitals filled differently, by 18 meV per atom."]}, "run_times": {"this_property": ["HSE06 single point with band energies, 2 runs (32 atoms, 18 k-points, bands at 7 k-points, spin-polarised): 81 s to 3.7 min each on 16 vCPUs.", "PBEsol+U single point, 5 runs (32 atoms, 8 k-points, spin-polarised): 18 to 40 s each on 4 vCPUs (Intel Xeon), summing to 2.3 min.", "PBEsol+U search for the lowest filling of the orbitals (32 atoms, 8 k-points, spin-polarised, light settings): 12 min on 4 vCPUs (Intel Xeon).", "Together these used 2.3 vCPU-hours."]}}